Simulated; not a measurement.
{"material": "amorphous SiO₂/largely crystalline HfO₂ with an oxide layer of 50% Ce and 50% Sr", "family": "dipole layers between amorphous silica and largely crystalline hafnia", "design": {"dopant": "Sr", "codopant": "Ce", "share": 50}, "added_cations_1e14_per_cm2": {"Ce": 3.63, "Sr": 3.63}, "method": "Learned potentials made this structure. NEP89 quenched the two films, and PET-MAD relaxed them, and then, with every mass set to 25 u, melted the middle of the stack at 5000 K, held it at 3200 K for 4.5 ps, cooled it to 1400 K in 9 ps and then to 100 K, and relaxed it. r²SCAN at 500 eV (PAW, Γ point, dipole correction) then relaxed it for up to 12 steps, towards 0.12 eV/Å. Atoms tagged 0 stayed where the potentials put them, and those tagged 2 moved as one body. The undoped stacks' and crystalline oxides' values were calculated beforehand in the DFT code, with the same PAW files. A threshold shift is the vacuum step of a blank, which is the same stack with a layer of HfO₂, less this stack's.", "check_against_measurements": "This method missed its check: for six elements, differences between mean shifts were 0.32 V off, where 0.25 was allowed and predicting no change gives 0.44. That supports a large change's direction, and not its size. The other quantities are unchecked. No measured shift was compared for Ce. Measured with Sr alone, in other stacks: the most negative of five caps of unknown dose (Kirsch et al., Applied Physics Letters, 2008), whose shifts were 0.25 to 0.6 V in size (Sivasubramani et al., VLSI Symposium 2007).", "limits": "There is no silicon channel, gate metal or fixed charge, and the layer was put at the interface by hand. The potentials have no explicit long-range electrostatics. PET-MAD's energies favour large dipoles more than r²SCAN's do, so it probably exaggerates differences between layers. The slab's free faces can set its gap. The melt's height is fixed by an assumed volume for each oxide, which the added thickness mostly repeats.", "note": "This is one small glass. Its step scatters from glass to glass by 0.6 to 1.2 V, depending on the layer, so only the mean of many is a prediction. A state's shares are as the DFT code divides it among the atoms, and another division would give other shares.", "zero_of_the_shifts": "The blank only adds HfO₂ to HfO₂, which should shift nothing, yet its vacuum step lies 0.26 ± 0.05 V from that of the stack with no layer, for an unknown cause. So the zero of these shifts is unsure by about that much, and those from the blank were mostly more negative than the measured ones.", "threshold_shift_of_all_cells_V": {"mean": -0.709, "standard_error": 0.071, "cells": 123, "mean_from_the_stack_with_no_layer": -0.44}, "r2SCAN": {"vacuum_step_hafnia_less_silica_eV": -2.032, "slab_gap_eV": 1.082, "highest_filled_state_shares": {"O": 0.92, "Si": 0.03, "Hf": 0.0, "Sr": 0.01, "Ce": 0.03}, "lowest_empty_state_shares": {"O": 0.05, "Si": 0.0, "Hf": 0.0, "Sr": 0.0, "Ce": 0.94}, "threshold_shift_V": 0.126, "largest_force_left_eV_per_angstrom": 0.152, "dopants": {"Ce": {"effective_coordination_number": 5.64, "oxygen_bond_angstrom": 2.269, "share_of_its_oxygens_on_Si": 0.55, "share_of_its_oxygens_on_Hf": 0.45}, "Sr": {"effective_coordination_number": 5.46, "oxygen_bond_angstrom": 2.606, "share_of_its_oxygens_on_Si": 0.74, "share_of_its_oxygens_on_Hf": 0.43}}, "Si_O_Si_bridges": 40, "oxygens_on_one_Si": 17, "O_O_bonds": 0}, "structure_from_the_learned_potentials": {"cell_angstrom": [10.5, 10.5, 29.0], "elements": "O O O O O Si O Si O O O O Si O Si O Si O Si O O O O Si O Si Si Si O Si O O O Si O Si Si O Si Si O O Si O O Si O Si O O O O O O O Si Si O O O O Si O O O O O O Si O O Si O Hf O O O O Hf Hf O O Hf O O Hf O O Hf O Hf O O O O O Hf O Hf O O O O O O O Hf O O O Hf Hf Hf O O Hf O Hf Hf O O O Hf Hf Hf O O O O O O Hf Hf Hf O O Hf O O O O O O Hf Sr O Ce O O O Ce O Ce Sr O O Ce Sr O O O O O Sr", "tags": "00010111010101100110000000010110111000000010110111001100010111111011110112222121121122112121222212112222122121122112121222111122211211121111121211111111111111111111", "positions_angstrom": [[1.98, 3.914, 7.772], [7.871, 2.614, 7.89], [5.545, 5.747, 6.394], [5.271, 8.258, 10.331], [4.013, 0.08, 5.814], [3.852, 3.674, 12.162], [4.034, 6.134, 9.397], [2.452, 6.408, 12.852], [9.98, 6.447, 5.013], [8.604, 1.157, 12.168], [4.756, 4.007, 8.162], [6.238, 1.146, 11.27], [0.583, 4.335, 8.502], [7.21, 9.743, 9.641], [1.603, 0.783, 15.107], [0.914, 9.46, 8.752], [7.845, 2.907, 6.275], [3.238, 4.925, 12.994], [2.396, 9.97, 9.178], [8.814, 4.104, 5.754], [8.344, 1.584, 5.44], [6.611, 7.559, 8.072], [1.002, 4.284, 5.359], [5.262, 9.753, 6.43], [1.362, 9.98, 6.238], [8.335, 0.04, 5.962], [10.143, 5.045, 5.853], [6.717, 9.674, 13.596], [5.351, 8.254, 5.807], [7.735, 4.995, 10.8], [7.138, 8.679, 14.757], [2.798, 0.661, 8.066], [10.3, 3.708, 11.948], [7.627, 0.228, 10.956], [2.79, 2.547, 11.72], [9.176, 7.733, 5.651], [5.084, 4.227, 6.592], [10.095, 8.07, 6.948], [2.203, 3.553, 6.184], [0.196, 9.522, 7.303], [6.27, 3.27, 6.024], [4.989, 9.603, 8.017], [6.78, 1.424, 15.737], [9.394, 0.018, 7.217], [8.812, 1.008, 9.87], [5.039, 4.885, 9.504], [2.123, 1.965, 5.879], [3.833, 7.511, 10.209], [7.488, 9.534, 12.174], [6.577, 5.409, 9.733], [6.756, 10.362, 6.302], [8.835, 9.25, 5.033], [1.501, 2.318, 15.811], [3.222, 7.263, 11.673], [10.26, 2.956, 8.675], [2.582, 0.539, 6.467], [6.294, 7.138, 6.524], [3.008, 8.47, 9.232], [7.734, 7.048, 5.843], [7.164, 4.816, 12.312], [8.089, 3.436, 10.34], [0.06, 5.139, 11.326], [9.114, 5.841, 10.842], [2.435, 0.642, 13.74], [2.527, 0.097, 10.657], [10.331, 5.324, 7.455], [4.68, 4.068, 10.835], [0.899, 5.046, 9.903], [8.777, 2.462, 9.2], [4.847, 2.801, 13.138], [3.7, 4.014, 5.776], [6.076, 8.808, 9.022], [8.86, 2.264, 20.334], [1.816, 7.291, 22.46], [5.313, 0.608, 23.987], [0.065, 0.921, 22.161], [5.312, 3.415, 23.925], [6.831, 10.358, 18.823], [8.816, 2.041, 22.455], [5.346, 1.226, 18.472], [7.117, 5.081, 18.189], [1.813, 0.608, 23.982], [3.558, 3.676, 19.786], [5.523, 0.771, 16.498], [5.317, 8.668, 23.934], [5.316, 7.292, 22.464], [1.858, 4.807, 20.185], [1.715, 9.96, 19.864], [3.566, 9.956, 23.559], [1.81, 7.486, 20.323], [0.067, 9.958, 23.557], [0.938, 6.122, 12.297], [3.565, 0.922, 22.167], [8.816, 5.855, 23.985], [5.311, 5.854, 23.987], [7.069, 8.7, 21.982], [9.842, 2.425, 15.91], [0.065, 6.174, 22.165], [8.667, 0.966, 18.768], [5.292, 7.817, 20.301], [1.814, 5.854, 23.98], [3.565, 6.175, 22.165], [1.812, 3.415, 23.92], [7.065, 6.176, 22.172], [5.245, 2.304, 20.305], [3.559, 3.444, 21.97], [0.063, 4.704, 23.55], [3.996, 10.321, 18.84], [0.065, 8.695, 21.979], [8.842, 7.454, 20.201], [0.085, 3.613, 19.809], [3.561, 4.705, 23.551], [5.314, 2.04, 22.458], [6.948, 0.76, 14.241], [5.412, 5.814, 16.307], [7.066, 9.958, 23.563], [10.497, 0.534, 14.937], [1.814, 2.04, 22.451], [7.17, 8.711, 19.883], [1.818, 8.666, 23.929], [8.814, 3.416, 23.924], [0.06, 3.446, 21.966], [1.83, 6.198, 18.717], [5.346, 6.231, 18.254], [10.495, 8.895, 19.774], [10.377, 2.241, 18.203], [7.063, 3.449, 21.972], [7.065, 0.925, 22.174], [8.817, 8.667, 23.937], [0.236, 5.03, 18.299], [0.158, 7.525, 18.278], [7.063, 4.705, 23.556], [7.068, 3.78, 19.843], [3.458, 8.745, 19.87], [10.192, 10.178, 18.107], [8.82, 0.609, 23.984], [8.964, 6.165, 18.424], [8.862, 4.763, 20.002], [5.277, 4.879, 19.88], [6.978, 7.564, 18.294], [7.078, 2.379, 18.441], [3.574, 8.698, 21.977], [8.839, 10.005, 20.212], [8.816, 7.294, 22.465], [9.235, 9.014, 15.92], [8.882, 3.177, 14.393], [4.085, 0.735, 12.146], [8.988, 3.994, 16.786], [3.67, 2.422, 18.114], [8.72, 6.6, 16.435], [7.542, 5.012, 15.73], [8.256, 1.115, 16.495], [7.421, 2.692, 12.766], [3.91, 3.807, 15.757], [6.404, 3.004, 15.54], [2.263, 10.35, 16.286], [1.828, 0.931, 18.247], [4.017, 8.626, 15.385], [1.822, 2.289, 20.18], [3.398, 5.01, 18.11], [3.522, 7.544, 18.237], [5.074, 9.703, 13.38], [2.595, 7.127, 14.258], [0.54, 1.508, 11.751]]}, "structure_after_r2SCAN": {"cell_angstrom": [10.5, 10.5, 29.0], "elements": "O O O O O Si O Si O O O O Si O Si O Si O Si O O O O Si O Si Si Si O Si O O O Si O Si Si O Si Si O O Si O O Si O Si O O O O O O O Si Si O O O O Si O O O O O O Si O O Si O Hf O O O O Hf Hf O O Hf O O Hf O O Hf O Hf O O O O O Hf O Hf O O O O O O O Hf O O O Hf Hf Hf O O Hf O Hf Hf O O O Hf Hf Hf O O O O O O Hf Hf Hf O O Hf O O O O O O Hf Sr O Ce O O O Ce O Ce Sr O O Ce Sr O O O O O Sr", "tags": "00010111010101100110000000010110111000000010110111001100010111111011110112222121121122112121222212112222122121122112121222111122211211121111121211111111111111111111", "positions_angstrom": [[1.98, 3.914, 7.772], [7.871, 2.614, 7.89], [5.545, 5.747, 6.394], [5.246, 8.321, 10.311], [4.013, 0.08, 5.814], [3.843, 3.572, 12.01], [4.13, 6.12, 9.391], [2.498, 6.335, 12.802], [9.98, 6.447, 5.013], [8.675, 0.944, 12.05], [4.756, 4.007, 8.162], [6.302, 1.002, 11.134], [0.583, 4.335, 8.502], [7.305, 9.67, 9.502], [1.571, 0.559, 14.816], [0.914, 9.46, 8.752], [7.845, 2.907, 6.275], [3.212, 4.809, 12.845], [2.423, 9.902, 9.107], [8.814, 4.104, 5.754], [8.344, 1.584, 5.44], [6.611, 7.559, 8.072], [1.002, 4.284, 5.359], [5.262, 9.753, 6.43], [1.362, 9.98, 6.238], [8.335, 0.04, 5.962], [10.143, 5.045, 5.853], [6.651, 9.434, 13.333], [5.351, 8.254, 5.807], [7.775, 4.94, 10.874], [7.004, 8.42, 14.504], [2.798, 0.661, 8.066], [10.42, 3.65, 11.936], [7.711, 0.1, 10.831], [2.83, 2.472, 11.437], [9.176, 7.733, 5.651], [5.084, 4.227, 6.592], [10.095, 8.07, 6.948], [2.203, 3.553, 6.184], [0.196, 9.522, 7.303], [6.27, 3.27, 6.024], [4.989, 9.603, 8.017], [6.758, 1.116, 15.473], [9.394, 0.018, 7.217], [8.852, 0.965, 9.767], [5.122, 4.868, 9.492], [2.123, 1.965, 5.879], [3.845, 7.495, 10.164], [7.51, 9.326, 11.972], [6.656, 5.387, 9.777], [6.756, 10.362, 6.302], [8.835, 9.25, 5.033], [1.454, 2.077, 15.533], [3.217, 7.213, 11.61], [10.26, 2.956, 8.675], [2.582, 0.539, 6.467], [6.294, 7.138, 6.524], [3.005, 8.387, 9.128], [7.734, 7.048, 5.843], [7.238, 4.71, 12.402], [8.122, 3.38, 10.368], [0.115, 5.097, 11.338], [9.148, 5.783, 10.919], [2.343, 0.577, 13.42], [2.56, -0.029, 10.599], [10.331, 5.324, 7.455], [4.816, 4.01, 10.811], [0.914, 5.053, 9.896], [8.789, 2.443, 9.175], [4.769, 2.662, 13.03], [3.7, 4.014, 5.776], [6.08, 8.799, 8.99], [8.829, 1.758, 19.963], [1.76, 6.763, 22.064], [5.258, 0.08, 23.592], [0.01, 0.394, 21.766], [5.257, 2.887, 23.53], [6.771, 9.961, 18.578], [8.761, 1.513, 22.06], [5.288, 0.766, 18.157], [7.105, 4.844, 17.946], [1.758, 0.081, 23.587], [3.553, 3.19, 19.431], [5.512, 0.381, 16.174], [5.262, 8.14, 23.538], [5.261, 6.764, 22.069], [1.849, 4.301, 19.836], [1.649, 9.413, 19.454], [3.511, 9.429, 23.164], [1.775, 6.967, 19.946], [0.012, 9.431, 23.162], [0.946, 6.111, 12.32], [3.51, 0.395, 21.772], [8.76, 5.328, 23.59], [5.255, 5.327, 23.592], [7.014, 8.172, 21.587], [9.82, 2.142, 15.71], [0.01, 5.647, 21.77], [8.607, 0.464, 18.434], [5.228, 7.237, 19.94], [1.758, 5.327, 23.585], [3.51, 5.648, 21.77], [1.756, 2.888, 23.525], [7.009, 5.648, 21.777], [5.163, 1.791, 19.951], [3.503, 2.917, 21.575], [0.007, 4.176, 23.154], [3.945, 9.824, 18.452], [0.01, 8.168, 21.584], [8.722, 6.929, 19.665], [0.107, 3.083, 19.442], [3.506, 4.177, 23.156], [5.259, 1.513, 22.063], [6.898, 0.503, 13.961], [5.401, 5.38, 15.917], [7.011, 9.43, 23.168], [10.472, 0.263, 14.732], [1.759, 1.512, 22.056], [7.083, 8.171, 19.43], [1.763, 8.139, 23.533], [8.759, 2.889, 23.528], [0.005, 2.918, 21.571], [1.853, 5.688, 18.34], [5.288, 5.791, 17.901], [10.413, 8.334, 19.348], [10.306, 1.742, 17.832], [7.008, 2.922, 21.577], [7.01, 0.398, 21.778], [8.762, 8.14, 23.542], [0.408, 4.385, 17.826], [0.184, 6.925, 17.864], [7.008, 4.178, 23.161], [7.076, 3.382, 19.469], [3.407, 8.246, 19.49], [10.12, 9.639, 17.724], [8.765, 0.081, 23.589], [9.135, 5.467, 17.831], [8.943, 4.248, 19.553], [5.244, 4.374, 19.539], [6.474, 7.414, 17.718], [7.01, 1.982, 18.094], [3.519, 8.171, 21.582], [8.795, 9.469, 19.827], [8.761, 6.767, 22.07], [9.223, 8.659, 15.478], [8.837, 2.904, 14.196], [4.101, 0.618, 11.994], [8.91, 3.772, 16.538], [3.596, 1.931, 17.773], [8.613, 6.296, 16.029], [7.434, 4.758, 15.238], [8.23, 0.776, 16.191], [7.395, 2.464, 12.601], [3.839, 3.405, 15.437], [6.384, 2.69, 15.279], [2.314, 10.096, 15.919], [1.799, 0.428, 17.908], [4.349, 8.306, 15.353], [1.772, 1.746, 19.814], [3.431, 4.528, 17.745], [3.438, 7.08, 17.851], [5.017, 9.487, 13.127], [2.704, 6.993, 14.222], [0.58, 1.447, 11.522]]}, "run_times": ["melt and quench of 2 cells with the learned potential PET-MAD, 64 runs (164 atoms): 2,319 to 6,924 s each on 4 vCPUs (AMD EPYC, Intel Xeon).", "r²SCAN relaxation, 128 runs (164 atoms): 512 to 8,379 s each on 16 vCPUs (AMD EPYC, Intel Xeon).", "HSE06 single point, 4 runs (164 atoms): 915 to 1,430 s each on 16 vCPUs (Intel Xeon)."]}